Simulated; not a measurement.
{"formula": "Sr6Sb3O2", "space_group": "I4/mmm", "property": "Mössbauer parameters", "of": {"nucleus": "121Sb"}, "method": {"name": "r²SCAN+rVV10", "program": "dft", "known_error": "In our tests its isomer shifts missed 16 measured ones by 0.5 mm/s on average, and its quadrupole couplings missed 83 measured ones of various elements, three of them Sb's, by 10% in the median."}, "notes": ["The parameters are for atoms at rest. Velocities are for the γ ray of 37.13 keV. The coupling is eQVzz, for the ground level's tabulated quadrupole moment Q of −543 mb (Stone, IAEA, INDC(NDS)-0833, 2021). A site's number counts its element's sites in the structure's order.", "The isomer shift is against InSb, from the density at the nucleus by a straight line that is fitted to the measured shifts of 16 sites. In our tests that line put InSb itself at +0.47 mm/s, and not at zero. How well it ranks similar crystals hasn't been tested.", "Spin–orbit coupling is left out, which can move the gradients at and beside Sb. In our tests it moved some heavy elements' by next to nothing, and Bi's in Bi₂Se₃ by over half."], "caution": "Some of these results are doubtful; see the notes after them.", "structure": {"cell": {"a": 4.972, "c": 26.502}, "sites": [["Sr", "4e", 0, 0, 0.3056], ["Sr", "8g", 0, 0.5, 0.0851], ["Sb", "2a", 0, 0, 0], ["Sb", "4e", 0, 0, 0.1768], ["O", "4e", 0, 0, 0.3969]], "relaxed_in": "r²SCAN+rVV10", "starting_structure": "a calculated one from the Alexandria database"}, "values": {"sites": {"Sb1": {"isomer_shift_mm_per_s": 1.33, "quadrupole_coupling_mm_per_s": -0.99, "Vzz_1e21_V_per_m2": 2.25, "asymmetry": 0, "Vzz_axis": "along c"}, "Sb2": {"isomer_shift_mm_per_s": 1.11, "quadrupole_coupling_mm_per_s": 1.45, "Vzz_1e21_V_per_m2": -3.31, "asymmetry": 0, "Vzz_axis": "along c (towards a neighbouring Sr)"}}, "mean_isomer_shift_mm_per_s": 1.19}, "ground_state": {"method": "r²SCAN+rVV10", "program": "dft", "energy_above_hull_meV_per_atom": 72, "magnetic_order": "none"}, "notes_on_the_results": {"notes": ["At Sb2, a coarser mesh of k-points changes the quadrupole coupling by 0.09 mm/s.", "By Löwdin's projections, Sb1's valence shell holds 1.44 s and 3.93 p electrons, of which the p orbital along the axis of Vzz holds 1.27 electrons, and the two across it 1.33 each on average; Sb2's valence shell holds 1.48 s and 3.91 p electrons, of which the p orbital along the axis of Vzz holds 1.33 electrons, and the two across it 1.29 each on average. These counts move charge from anions to cations, so they compare only between sites with like neighbours, and to about 0.03 electron. In our tests an imbalance of under 0.2 electron followed the gradient poorly. In a few test crystals an s electron was worth about −19 mm/s of shift, and a p electron +1."]}, "run_times": {"this_property": ["r²SCAN+rVV10 single point with electric field gradients (11 atoms, 675 k-points): 11 s on 16 vCPUs (AMD EPYC).", "r²SCAN+rVV10 single point with electric field gradients (11 atoms, 288 k-points): 14 s on 4 vCPUs (AMD EPYC).", "r²SCAN+rVV10 single point (11 atoms, 288 k-points): 23 s on 4 vCPUs (AMD EPYC).", "Together these used 5.4 vCPU-minutes."]}}